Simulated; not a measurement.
{"reaction": "Ga(OEt)3 → GaH(OEt)2 + MeCHO", "what": "β-Hydride elimination from OEt in triethoxogallium, in the gas", "ligands": {"OEt": "ethoxo"}, "about": "Each species is calculated as one uncharged molecule in vacuum, in its lowest form found, whatever its form in a real solid, liquid or vapour. Molecules are chosen to fill series, and some have never been made.", "series": ["β-Hydride elimination from OEt in M(OEt)3, in the gas", "β-Hydride elimination from X in GaX3, in the gas", "β-Hydride elimination from OEt in Ga(OEt)Z2, in the gas"], "method": {"program": "The DFT code, in Gaussian basis sets, with all electrons and scalar relativity (X2C).", "structures": "Shapes, conformers and spins were searched with the learned potential OrbMol-v2. The lowest few of each spin were then relaxed in PBE0-D3(BJ), which also gave the harmonic vibrations. That used x2c-TZVPPall on C and H, and the energies' basis on other atoms.", "energies": "Single points on those structures, each with a search for lower electronic states, in x2c-TZVPPall (quadruple zeta from K on) with added diffuse functions, and with no counterpoise correction. Open shells are unrestricted, and so is a singlet where that lowers it. Each species has the spin that is lowest in ωB97M-V, which is the main method. ωB97M(2) is a double hybrid.", "CCSD(T)": "On restricted Hartree–Fock orbitals, in x2c-TZVPPall, plus MP2's change on going to x2c-QZVPPall with added diffuse functions. Hf to Hg instead have cc-pwCVTZ-PP and cc-pwCVQZ-PP, with core potentials. The valence is correlated, with any shells just under it, and the rest is frozen. It isn't extrapolated to a complete basis.", "thermal_terms": "An ideal gas at 1 bar, of rigid rotors with PBE0-D3(BJ)'s unscaled harmonic vibrations. The entropy of modes under about 100 cm⁻¹ is damped by Grimme's formula. Only one conformer counts, so entropies and free energies of floppy molecules are rough. All the methods share these terms, and the spin–orbit shift.", "charges_and_bond_orders": "Intrinsic charges and spin populations come from the DFT code's own form of intrinsic atomic orbitals, and bond orders are Wiberg–Mayer indices in similar orbitals.", "spin_orbit_coupling": "Only degenerate radicals' first-order lowering is counted, from their PBE0 orbitals, or for a free atom from the DFT code's built-in PBE atom."}, "check_against_measurements": "This kind of step is unchecked, as the check had no such case. On 16 measured enthalpies of reductive elimination (of H2, CH4, SiH4 or a halogen, mostly from groups 13 and 14), ωB97M-V is off by a mean of 11 kJ/mol (3.7%), and passes the marks that were set beforehand.", "check_of_the_search": "Of 139 random reactions that were searched again, with 2.5 times the effort and other random starts, 0 of 263 species and 2 of 32 saddles came out over 4 kJ/mol lower. The largest fall in a barrier was 41 kJ/mol (13%). The reaction enthalpies moved by a mean of 0.1 kJ/mol (0.04%). That leaves out 1 whose repeat hadn't ended.", "products_less_reactants": {"enthalpy_at_298_K_kJ_per_mol": {"ωB97M-V": 99.1, "PBE0-D3(BJ)": 105.7, "r²SCAN-D4": 103.4, "ωB97M(2)": 102.8, "CCSD(T)": 106.3}, "agreement": "The 5 values agree on its sign. They span 7 kJ/mol, or 7% of ωB97M-V's.", "its_parts_kJ_per_mol": {"ωB97M-V electronic energy": 119.0, "spin–orbit shift": 0.0, "PBE0-D3(BJ) zero-point energy": -21.4, "heating to 298 K": 1.5}, "PBE0-D3(BJ)_entropy_at_298_K_J_per_mol_K": 189, "ωB97M-V_Gibbs_energy_at_1_bar_kJ_per_mol": {"298 K": 43, "500 K": 2, "700 K": -40}, "D3(BJ)_dispersion's_part_of_PBE0's_value_kJ_per_mol": 10.3}, "barrier": {"path": "One step, in the reactant's spin, in which a hydrogen moves from the ligand's β carbon to the centre, through a four-membered ring. No other mechanism was searched, and one may be faster.", "search": "It's the lowest found in 48 tries with the learned potential OrbMol-v2, refined in PBE0-D3(BJ). It was followed downhill to both sides in PBE0-D3(BJ) too.", "check_against_measurements": "This reaction counts as unchecked, as the check had too few cases like it. A check on 9 measured activation energies (of β-hydride elimination from alkyls of B, Al and Ga, and of the decay of SiH4, Si2H6 and GeH4) missed its marks, as only 5 gave a saddle in PBE0. With ωB97M-V added for such saddles, 9 of the same cases give one, and ωB97M-V is off by a mean of 10 kJ/mol (6.3%), and most on Si2H6, whose saddle lies under its products. Its changes between like molecules are 83% off, and too few are clear for a verdict.", "from_the_separate_reactants_to_the_saddle_without_tunnelling": {"enthalpy_at_298_K_kJ_per_mol": {"ωB97M-V": 148.9, "PBE0-D3(BJ)": 144.9, "r²SCAN-D4": 134.4, "ωB97M(2)": 154.2, "CCSD(T)": 155.2}, "agreement": "The 5 values agree on its sign. They span 21 kJ/mol, or 14% of ωB97M-V's.", "its_parts_kJ_per_mol": {"ωB97M-V electronic energy": 166.5, "spin–orbit shift": 0.0, "PBE0-D3(BJ) zero-point energy": -16.7, "heating to 298 K": -1.0}, "PBE0-D3(BJ)_entropy_at_298_K_J_per_mol_K": 2, "ωB97M-V_Gibbs_energy_at_1_bar_kJ_per_mol": {"298 K": 148, "500 K": 147, "700 K": 145}, "D3(BJ)_dispersion's_part_of_PBE0's_value_kJ_per_mol": -2.9}, "saddle_in_PBE0-D3(BJ)": {"imaginary_wavenumber_cm⁻¹": 556, "breaking": [{"bond": "C–H", "length_Å": 1.703, "order": 0.28}, {"bond": "Ga–O", "length_Å": 2.016, "order": 0.37}], "forming": [{"bond": "Ga–H", "length_Å": 1.658, "order": 0.52}], "moving_hydrogen's_intrinsic_charge_e": -0.14, "centre's_intrinsic_charge_e": 1.09, "atoms_Å": "Ga 0.000 0.000 0.000; C 0.015 3.182 0.216; C 1.305 2.406 0.375; O 1.107 1.093 0.856; H -0.623 2.729 -0.548; H -0.540 3.206 1.156; H 0.219 4.210 -0.095; H 1.846 2.390 -0.579; H 1.953 2.907 1.102; C -2.455 0.419 -2.536; C -1.330 -0.580 -2.378; O -0.199 -0.007 -1.762; H -3.295 -0.028 -3.073; H -2.110 1.288 -3.100; H -2.810 0.756 -1.561; H -1.010 -0.944 -3.361; H -1.691 -1.459 -1.824; C -1.076 -1.039 2.884; C -1.492 -1.026 1.452; O -1.816 0.066 0.873; H -1.996 -0.948 3.472; H -0.584 -1.973 3.152; H -0.436 -0.187 3.110; H -1.914 -1.966 1.070; H 0.003 -1.470 0.767"}}, "rates": {"method": "Transition-state theory for this one path, with no tunnelling or recrossing. It's capped where the step or its reverse would outrun the collisions of hard spheres 5 Å across. It's the forward rate alone, in the high-pressure limit, so a small molecule at a reactor's pressure can be far slower, and a surface far faster. The rates aren't checked against measurements, and an error of 10 kJ/mol changes one 8-fold at 300 °C. The methods share their entropies, whose error can be tenfold too, and isn't in the spread.", "200 °C": {"log10_of_the_rate_per_s": {"ωB97M-V": -3.2, "PBE0-D3(BJ)": -2.8, "r²SCAN-D4": -1.6, "ωB97M(2)": -3.8, "CCSD(T)": -3.9}, "spread_across_methods_in_powers_of_ten": 2.3, "in_ωB97M-V": {"set_by": "the saddle", "ΔH_kJ_per_mol": 149, "log10_of_the_prefactor_of_exp(−ΔH/RT)_per_s": 13.2}}, "300 °C": {"log10_of_the_rate_per_s": {"ωB97M-V": -0.2, "PBE0-D3(BJ)": 0.1, "r²SCAN-D4": 1.1, "ωB97M(2)": -0.7, "CCSD(T)": -0.8}, "spread_across_methods_in_powers_of_ten": 1.9, "in_ωB97M-V": {"set_by": "the saddle", "ΔH_kJ_per_mol": 149, "log10_of_the_prefactor_of_exp(−ΔH/RT)_per_s": 13.3}}, "400 °C": {"log10_of_the_rate_per_s": {"ωB97M-V": 1.9, "PBE0-D3(BJ)": 2.2, "r²SCAN-D4": 3.0, "ωB97M(2)": 1.5, "CCSD(T)": 1.4}, "spread_across_methods_in_powers_of_ten": 1.6, "in_ωB97M-V": {"set_by": "the saddle", "ΔH_kJ_per_mol": 149, "log10_of_the_prefactor_of_exp(−ΔH/RT)_per_s": 13.4}}}, "species": [{"species": "Ga(OEt)3", "name": "triethoxogallium", "formula": "C6H15GaO3", "spin": "singlet", "starts_relaxed": {"by the learned potential": 48, "by DFT, until clearly higher": 3}, "in_PBE0-D3(BJ)": {"bonds_to_the_centre": [{"ligand": "OEt", "count": 3, "distances_Å": {"Ga–O": 1.766}, "bond_order": 0.85, "relaxed_force_constant_N_per_m": 379, "ligand's_intrinsic_charge_e": -0.41}], "angles_degrees": {"O–Ga–O": [120]}, "centre's_charge_e": {"intrinsic": 1.22, "Bader": 1.87}, "dipole_moment_D": 0.41, "highest_filled_level_eV": -7.79, "orbital_gap_eV": 7.15, "zero_point_energy_kJ_per_mol": 554.2, "entropy_at_298_K_J_per_mol_K": 499, "strongest_harmonic_infrared_bands_[cm⁻¹,km/mol]": [[651, 171], [1102, 207], [1134, 480], [3016, 190], [3117, 99]], "atoms_Å": "Ga 0.000 0.000 0.000; C 0.757 3.216 0.388; C 1.743 2.085 0.581; O 1.120 0.896 1.030; H 0.044 2.974 -0.404; H 0.208 3.407 1.312; H 1.275 4.134 0.100; H 2.293 1.908 -0.351; H 2.479 2.354 1.344; C -2.602 0.003 -2.071; C -1.167 -0.161 -2.519; O -0.254 0.510 -1.671; H -3.284 -0.476 -2.778; H -2.864 1.061 -2.005; H -2.755 -0.461 -1.093; H -1.033 0.268 -3.517; H -0.920 -1.227 -2.591; C -1.247 -0.900 2.939; C -0.645 -1.874 1.952; O -0.800 -1.452 0.610; H -2.304 -0.738 2.722; H -1.160 -1.282 3.959; H -0.726 0.061 2.898; H -1.145 -2.845 2.028; H 0.414 -2.037 2.187"}}, {"species": "GaH(OEt)2", "name": "diethoxohydridogallium", "formula": "C4H11GaO2", "spin": "singlet", "starts_relaxed": {"by the learned potential": 32, "by DFT, until clearly higher": 3}, "in_PBE0-D3(BJ)": {"bonds_to_the_centre": [{"ligand": "H", "count": 1, "distances_Å": {"Ga–H": 1.531}, "bond_order": 0.91, "relaxed_force_constant_N_per_m": 247, "ligand's_intrinsic_charge_e": -0.15}, {"ligand": "OEt", "count": 1, "distances_Å": {"Ga–O": 1.775}, "bond_order": 0.83, "relaxed_force_constant_N_per_m": 367, "ligand's_intrinsic_charge_e": -0.44}, {"ligand": "OEt", "count": 1, "distances_Å": {"Ga–O": 1.765}, "bond_order": 0.89, "relaxed_force_constant_N_per_m": 388, "ligand's_intrinsic_charge_e": -0.41}], "angles_degrees": {"H–Ga–O": [123, 124], "O–Ga–O": [113]}, "centre's_charge_e": {"intrinsic": 1.0, "Bader": 1.61}, "dipole_moment_D": 1.36, "highest_filled_level_eV": -7.66, "orbital_gap_eV": 6.98, "zero_point_energy_kJ_per_mol": 387.0, "entropy_at_298_K_J_per_mol_K": 425, "strongest_harmonic_infrared_bands_[cm⁻¹,km/mol]": [[572, 134], [1102, 101], [1134, 228], [1146, 95], [2063, 89]], "atoms_Å": "Ga 0.000 0.000 0.000; H -1.091 -0.399 0.997; C 0.146 -3.066 -2.160; C -0.635 -1.774 -2.071; O 0.181 -0.722 -1.611; H 0.495 -3.376 -1.173; H -0.474 -3.867 -2.571; H 1.017 -2.938 -2.804; H -1.515 -1.917 -1.428; H -1.014 -1.500 -3.063; C 3.342 0.550 -0.529; C 2.223 1.567 -0.580; O 1.187 1.263 0.333; H 4.158 0.841 -1.194; H 2.982 -0.431 -0.849; H 3.736 0.466 0.486; H 1.836 1.637 -1.604; H 2.602 2.557 -0.307"}}, {"species": "MeCHO", "name": "acetaldehyde", "formula": "C2H4O", "smiles": "CC=O", "spin": "singlet"}], "run_times": ["search over shapes, conformers and spins, with the learned potential OrbMol-v2, 3 runs (7 to 25 atoms): 18 to 188 s each on 4 vCPUs (AMD EPYC, Intel Xeon).", "PBE0-D3(BJ) relaxations and vibrations, in the DFT code, 2 runs (18 to 25 atoms): 325 to 454 s each on 8 vCPUs (AMD EPYC).", "single points in four functionals, with PBE0's charges and bond orders, in the DFT code, 3 runs (18 to 25 atoms): 93 to 189 s each on 8 vCPUs (AMD EPYC).", "PBE0-D3(BJ) relaxations and vibrations, in the DFT code (7 atoms): 23 s on 4 vCPUs (AMD EPYC).", "single points in four functionals, with PBE0's charges and bond orders, in the DFT code (7 atoms): 18 s on 4 vCPUs (AMD EPYC).", "CCSD(T) in a triple-zeta basis, and MP2 in a quadruple-zeta one, in the DFT code, 2 runs (25 atoms): 33 to 36 s each on one H200.", "CCSD(T) in a triple-zeta basis, and MP2 in a quadruple-zeta one, in the DFT code (18 atoms): 354 s on 16 vCPUs (AMD EPYC).", "CCSD(T) in a triple-zeta basis, and MP2 in a quadruple-zeta one, in the DFT code (7 atoms): 10 s on 4 vCPUs (AMD EPYC).", "search for the saddle point, with the learned potential OrbMol-v2 (25 atoms): 835 s on 4 vCPUs (AMD EPYC).", "PBE0-D3(BJ) saddle search and vibrations, in the DFT code (25 atoms): 785 s on 8 vCPUs (AMD EPYC)."]}